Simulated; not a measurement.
{"fragment": "CH3CH(CH3)O", "formula": "C3H7O", "face": "Pt(111)", "about": "Part of a network of reactions for the thermal atomic layer deposition of Pt on itself. The slab was cut from the crystal at rev-vdW-DF2's lattice (a = 3.954 Å), and is 6.8 Å thick, with its lowest 50% of atoms held. In rev-vdW-DF2's tests of this slab with Cl, CO and an adatom, a finer k-mesh than the energies' moved an energy of adsorption by up to 0.02 eV (1.5%), a wider cell (where the site was the same) by 0.03 eV (1.7%), and more held layers by 0.04 eV (2.7%), where the percentages are of those energies' mean size.", "method": "Plane-wave PAW DFT. rev-vdW-DF2 made the structures and vibrations, from starts that learned potentials proposed, and r²SCAN+rVV10, optB88-vdW and RPBE are single points on those structures. optB88-vdW is close kin to rev-vdW-DF2, so their agreement shows little, and RPBE has no dispersion, so it binds large fragments too weakly. A star marks what is adsorbed. Each fragment is alone in its cell on a clean face, where a film that grows is crowded and rough. Energies are electronic, with no zero-point energy unless they say so. The slab is Pt76, with its lowest 38 atoms held, in a cell of 1.29 nm² by 25 Å, with a dipole correction. Its k-mesh is 2×2 shifted for structures and 3×3 shifted for energies, which are extrapolated from a Gaussian smearing of 0.2 eV. Each energy had a search for lower electronic states. rev-vdW-DF2's also tested for a magnet, and the other methods have spin only where it found one. Free molecules and solids were relaxed in rev-vdW-DF2 too, in cells and meshes of their own, and each method has one cutoff for them and the slab. Atoms count as bonded within 1.22 times the sum of their covalent radii plus 0.1 Å, and hollows of different stacking aren't told apart. Wavenumbers are with the slab held still, so by the reduced mass the stretch of a bond to one of its atoms is too low, by up to about half where that atom is much the lighter.", "search": "The learned potential PET-MAD relaxed 112 starts, which were made by docking it at random sites. It then tried 64 changes to the lowest. Another learned potential relaxed 144 more starts. DFT relaxed 5 of the proposed structures.", "known_errors": ["Against 9 binding energies of H, O and small molecules on Ru, Rh and Ir, derived from measurements, the mean absolute error was 0.33 eV (29% of the mean size) in rev-vdW-DF2, 0.49 (43%) in r²SCAN+rVV10, 0.33 (29%) in optB88-vdW and 0.29 (25%) in RPBE. In rev-vdW-DF2, all of them were too strong. RPBE's error is mostly that of NH₃ and two alkanes, which it binds too weakly or not at all. In rev-vdW-DF2, 7 differences between them of over 0.2 eV (0.61 on average) were 25% off, and 100% had the right sign. So rev-vdW-DF2 missed our pass mark (0.2 eV and 25%, with differences under 50% off and 85% right in sign). Trends between faces are barely tested. No measured case had a halogen, a precursor or a large ligand, or was on Mo or a compound.", "A random 75 early fragments were searched again, about three times as hard and from another seed. In rev-vdW-DF2 that found a state over 0.1 eV lower (3% of a mean formation energy) in 6 of them, by at most 0.8 eV. The larger ones among them had had about 50 to 65 starts on PET-MAD, where later ones have 112."], "first_starts_that_became_something_else_on_PET-MAD": {"CH3CHO* + CH3*": 5, "CH3C(CH3)O* + H*": 4}, "formation_energy_eV": {"reaction": "3 CH4(g) + H2O(g) → CH3CH(CH3)O* + 3.5 H2(g)", "rev-vdW-DF2": 2.23, "r²SCAN+rVV10": 2.16, "optB88-vdW": 2.15, "RPBE": 3.85, "range": "1.70 eV, 65% of their mean size (0.08 eV without RPBE)", "signs": "agree"}, "in_rev-vdW-DF2": {"bonded": "O to 3 Pt", "bonds_to_the_slab_Å": {"O11–Pt(s)": [2.18, 2.19, 2.19]}, "own_bonds_Å": {"C1–C5": 1.52, "C5–C7": 1.52, "C5–O11": 1.47}, "bader_charge_e": -0.32, "bader_charges_e": {"C1": 0.02, "C5": 0.42, "C7": 0.02, "O11": -0.89}, "work_function_eV": {"clean": 5.95, "with_it": 5.21}, "d_band_centre_of_the_bonded_atoms_when_clean_eV": -2.18, "largest_move_of_a_slab_atom_Å": 0.16, "wavenumbers_cm-1": "42 59 72 175 194 226 234 295 379 496 518 761 873 907 915 1060 1115 1145 1280 1306 1345 1359 1418 1420 1431 1443 2926 2930 2935 2999 3003 3013 3018", "poses_and_their_eV_above_it_on_the_structures_mesh": [["O to 3 Pt", 0.0], ["O to 2 Pt", 0.1], ["H to 1 Pt; O to 1 Pt", 0.17]], "structure_Å": "C1 0.00 0.00 3.24; H2 -0.61 0.86 2.94; H3 1.01 0.12 2.83; H4 0.06 -0.01 4.34; C5 -0.63 -1.29 2.75; H6 0.01 -2.16 3.01; C7 -2.05 -1.51 3.24; H8 -2.69 -0.66 2.93; H9 -2.05 -1.57 4.34; H10 -2.46 -2.44 2.83; O11 -0.63 -1.27 1.28; Pt(s) -1.33 -2.89 -0.01; Pt(s) -1.69 0.15 -0.01; Pt(s) 1.12 -1.06 -0.02"}, "run_times": ["a search for a fragment's poses with the learned potential PET-MAD (87 atoms): 945 s on 16 vCPUs (Intel Xeon).", "relaxations with a learned potential, and not DFT (87 atoms): 33 s on one shared H100.", "rev-vdW-DF2 relaxation of a slab, 6 runs (76 to 87 atoms): 85 to 896 s each on 16 vCPUs (AMD EPYC, Intel Xeon).", "rev-vdW-DF2 single point on a slab, with a search for lower electronic states, 3 runs (76 to 87 atoms): 26 to 588 s each on 16 vCPUs (AMD EPYC).", "r²SCAN+rVV10 single point on a slab, with a search for lower electronic states, 2 runs (76 to 87 atoms): 201 to 369 s each on 16 vCPUs (AMD EPYC, Intel Xeon).", "optB88-vdW single point on a slab, with a search for lower electronic states, 2 runs (76 to 87 atoms): 106 to 131 s each on 16 vCPUs (AMD EPYC).", "RPBE single point on a slab, with a search for lower electronic states, 2 runs (76 to 87 atoms): 88 to 215 s each on 16 vCPUs (Intel Xeon).", "rev-vdW-DF2 force constants of an adsorbate by finite differences in the DFT code, 2 runs (87 atoms): 1,151 to 1,359 s each on 16 vCPUs (Intel Xeon)."]}